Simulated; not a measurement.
{"formula": "NaV5Br12", "space_group": "P1", "property": "effective masses", "method": {"name": "r²SCAN+U+rVV10 without spin–orbit coupling or phonons, as the bare bands' conductivity masses, averaged over each edge's carriers at 300 K", "program": "The DFT code and BoltzTraP2 26.3.1"}, "notes": ["A carrier's mass is the harmonic mean over directions.", "The distance to the next band is the least at one k-point, among the states within 0.1 eV of the edge.", "A density-of-states mass is that of one band with both spins which would hold as many carriers.", "The moments are held in their order, which a real crystal may have lost at 300 K. Another order, even of nearly the same energy, can halve or double a heavy mass.", "Values are capped at 50 mₑ. A heavier mass is only rough, and the interpolation's noise can make it far too light.", "The calculated cell is nearly 3 copies of a smaller one. That folds the bands, so the next band can be the same one, brought from another wavevector.", "These masses can depend strongly on the U, and with the same U two codes differed by a quarter in one of our tests. Real carriers in such a crystal may hop as small polarons, which are left out.", "The remaining notes are on the crystal's structure and ground state.", "The crystal's structure is within 0.1 Å of space group C2/m.", "In our tests on five chlorides and bromides, the gap in r²SCAN with a U was up to 1.5 eV too narrow.", "r²SCAN+U+rVV10 can choose the wrong magnetic order, or give one to a crystal that really has none.", "With a U, an order of the d orbitals can distort a crystal far more than it really does."], "caution": "Some of these results are doubtful; see the notes after them.", "structure": {"cell": {"a": 6.606, "b": 6.618, "c": 12.62, "alpha": 95.1, "beta": 94.88, "gamma": 119.94}, "sites": [["Na", "1a", 0, 0, 0], ["V", "1a", 0.1665, 0.834, 0.5], ["V", "1a", 0.3325, 0.6648, 1], ["V", "1a", 0.5004, 0.5003, 0.5], ["V", "1a", 0.6657, 0.3314, 0], ["V", "1a", 0.8337, 0.1666, 0.4999], ["Br", "1a", 0.0486, 0.4071, 0.1216], ["Br", "1a", 0.1276, 0.1276, 0.3797], ["Br", "1a", 0.2055, 0.539, 0.6185], ["Br", "1a", 0.3179, 0.3259, 0.8784], ["Br", "1a", 0.4009, 0.0316, 0.1219], ["Br", "1a", 0.4622, 0.794, 0.3814], ["Br", "1a", 0.54, 0.2075, 0.6192], ["Br", "1a", 0.5901, 0.9503, 0.878], ["Br", "1a", 0.6754, 0.6827, 0.1215], ["Br", "1a", 0.7938, 0.4599, 0.3808], ["Br", "1a", 0.8722, 0.8738, 0.6203], ["Br", "1a", 0.9668, 0.6017, 0.8785]], "relaxed_in": "r²SCAN+U+rVV10 (U = 1 eV on V)", "starting_structure": "a guess, made by putting other elements into another crystal's structure, and relaxing or resizing it with learned potentials"}, "values": {"electron_mass_mₑ": 17, "electron_masses_by_direction_mₑ": {"along a": 7.4, "at 9° from the normal to the ac plane": 26, "normal to the ab plane": "over 50"}, "electron_mass_within_layers_mₑ": 12, "electron_density_of_states_mass_mₑ": 6.0, "effective_density_of_conduction_states_at_300_K_per_cm3": 3.7e+20, "distance_to_the_next_conduction_band_of_its_spin_eV": 1.53, "distance_to_the_conduction_bottom_of_the_other_spin_eV": 1.52, "hole_mass_mₑ": 16, "hole_masses_by_direction_mₑ": {"at 8° from [110]": 10, "at 8° from [1−10]": 12, "normal to the ab plane": "over 50"}, "hole_mass_within_layers_mₑ": 11, "hole_density_of_states_mass_mₑ": 9.0, "effective_density_of_valence_states_at_300_K_per_cm3": 6.8e+20, "distance_to_the_next_valence_band_of_its_spin_eV": 0.01, "distance_to_the_valence_top_of_the_other_spin_eV": 0.25}, "ground_state": {"method": "r²SCAN+U+rVV10", "program": "dft", "energy_above_hull_meV_per_atom": 8, "magnetic_order": "ferrimagnetic", "kind_of_order_is_decided_in_this_method": false}, "notes_on_the_results": {"notes": ["Electrons: 7.40 mₑ along a, 25.9 at 9° from the normal to the ac plane and 3600 normal to the ab plane, with a harmonic mean of 17.2. Within the layers the mass runs from 7.40 mₑ along a to 25.9 at 9° from the normal to the ac plane, with a harmonic mean of 11.5. Their density-of-states mass, that of one band with both spins which would hold as many carriers as all their valleys do, is 6.05 mₑ. At the edge's own wavevector, the next band of its spin lies 1.64 eV higher. Among the states within 0.1 eV of the edge, that vertical distance falls to about 1.53 eV. The other spin's edge lies about 1.52 eV higher.", "Holes: 10.1 mₑ at 8° from [110], 11.9 at 8° from [1−10] and 130 normal to the ab plane, with a harmonic mean of 15.7. Within the layers the mass runs from 10.1 mₑ at 8° from [110] to 11.9 at 8° from [1−10], with a harmonic mean of 10.9. Their density-of-states mass, that of one band with both spins which would hold as many carriers as all their valleys do, is 9.00 mₑ. At the edge's own wavevector, the next band of its spin lies 0.15 eV lower. Among the states within 0.1 eV of the edge, that vertical distance falls to about 0.01 eV. The other spin's edge lies about 0.25 eV lower.", "The gap of these bands, 0.23 eV, is well under HSE06's, 1.34, but HSE06 can overstate the gaps of such compounds, so either may be the nearer.", "The real crystal may be a metal, without these band edges.", "The remaining notes are on the crystal's structure and ground state.", "The crystal's relaxation began in space group C2/m with 18 atoms in the primitive cell, and didn't keep that symmetry.", "The magnetic order is undecided, since the lowest states are too close to rank with confidence."], "on_the_method": {"known_error": "We have no test on magnets or on bands as narrow as its electrons' and holes', whose masses depend strongly on the functional and the U, and whose real carriers often hop as small polarons."}}, "run_times": {"this_property": ["r²SCAN+U+rVV10 single point with band energies, 4 runs (18 atoms, 224 k-points, spin-polarised): from 3.9 min (bands at 74 k-points) to 6.0 min (bands at 320 k-points) on 16 vCPUs (Intel Xeon), summing to 20 min.", "BoltzTraP2, band interpolation and Boltzmann transport (18 atoms, 13 bands, 341 irreducible k-points): 7 s on 4 vCPUs (AMD EPYC).", "Together these used 5.4 vCPU-hours."]}}